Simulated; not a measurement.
{"formula": "ScCoGa5", "space_group": "P4/mmm", "property": "plasma frequency and Fermi velocity", "method": {"name": "r²SCAN", "program": "The DFT code and BoltzTraP2 26.3.1", "known_error": "In our tests on 28 metals, its plasma frequencies missed the measured ones by 13% in the median and were mostly too high, most of all in the magnets Fe and FeSn, at 1.7 and 2.6 times the measured."}, "notes": ["BoltzTraP2 interpolated the bands from 432 irreducible k-points. The sums over the Fermi surface are at 300 K, without spin–orbit coupling. The plasma frequency is Drude's, unscreened. All electrons are taken to have one mean free path λ, which isn't calculated. Correlations that make electrons heavier are left out."], "values": {"plasma_frequency_eV": 4.74, "rms_fermi_velocity_1e5_m_per_s": 6.86, "resistivity_times_mean_free_path_1e-16_ohm_m2": 15.7, "lowest_plasma_frequency_eV": 3.69, "highest_plasma_frequency_eV": 5.19, "resistivity_times_mean_free_path_along_best_axis_1e-16_ohm_m2": 13.4, "resistivity_times_mean_free_path_along_worst_axis_1e-16_ohm_m2": 24.1}, "structure": {"cell": {"a": 4.101, "c": 6.562}, "sites": [["Sc", "1a", 0, 0, 0], ["Co", "1b", 0, 0, 0.5], ["Ga", "1c", 0.5, 0.5, 0], ["Ga", "4i", 0, 0.5, 0.3042]], "relaxed_in": "r²SCAN", "starting_structure": "a calculated one from the Materials Project"}, "ground_state": {"method": "r²SCAN", "program": "dft", "energy_above_hull_meV_per_atom": 0, "magnetic_order": "none"}, "notes_on_the_results": {"notes": ["The plasma frequency is 5.19 eV in the ab plane and 3.69 along c, with a root mean square of 4.74. On their own k-mesh, these sums have 0.29 states per eV and atom at the Fermi level.", "The resistivity times λ is 13.4 × 10⁻¹⁶ Ω m² in the ab plane and 24.1 along c, with a harmonic mean of 15.7."]}, "run_times": {"this_property": ["r²SCAN single point with band energies, 5 runs (7 atoms, 384 k-points): from 9 s (bands at 75 k-points) to 17 s (bands at 320 k-points) on 4 vCPUs, summing to 61 s.", "BoltzTraP2, band interpolation and Boltzmann transport, 3 runs (7 atoms, 5 bands): from 8 s (75 irreducible k-points) to 9 s (432 irreducible k-points) on 4 vCPUs (Intel Xeon), summing to 25 s.", "Together these used 5.7 vCPU-minutes."]}}